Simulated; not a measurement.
{"formula": "ScTi2", "space_group": "Cmcm", "property": "relaxed structure and formation energy", "method": {"name": "r²SCAN", "program": "dft", "known_error": "On alloys and other crystals with few anions or none in our tests, it missed measured formation enthalpies by 0.05 eV per atom and volumes by 1.5% on average. Its competing phases and elements may have used any of our builds. Put on one zero, their energies agreed within 0.13 meV per atom in nine of ten, but about one magnetic run in fifty ended in another state."}, "notes": ["A learned potential took the relaxation's first steps, and DFT finished it. No distortion of lower symmetry was looked for, except any that an order of spins or orbitals brings, so the crystal may be unstable against one.", "The hull is built from a list of measured and predicted phases of these elements, in the same method. Most of those were relaxed by a learned potential and then loosely by DFT, which in a few left the potential's cell as it was.", "In our tests the cohesive energies of 22 transition metals missed by 0.4 eV per atom on average, and a compound carries its elements' errors in proportion.", "The states at the Fermi level are averaged over about 0.1 eV.", "A label such as Ti1 counts that element's sites, in the structure's order.", "The formation energy is relative to hcp Sc (ferromagnetic in r²SCAN, unlike the real metal; the moments lower that metal by about 40 meV per Sc atom) and ω-Ti (lower in r²SCAN than its usual form).", "r²SCAN can give a metal moments that are too large, or that the real one lacks, and can choose the wrong order."], "caution": "Some of these results are doubtful; see the notes after them.", "values": {"formation_energy_eV_per_atom": 0.06, "energy_above_hull_meV_per_atom": 60, "cohesive_energy_eV_per_atom": 4.41, "band_gap_eV": 0.0, "states_at_fermi_level_per_eV_per_atom": 0.38, "unenhanced_sommerfeld_coefficient_mJ_per_K2_per_mol_of_atoms": 0.9, "density_g_per_cm3": 3.94, "volume_Å3_per_atom": 19.77, "magnetic_order": "antiferromagnetic", "kind_of_order_is_decided_in_this_method": true, "net_moment_μB_per_formula_unit": 0.0, "dimensions_of_bonding": 3, "is_polar": false, "nearest_neighbours_Å": {"Ti–Ti": 2.84, "Sc–Ti": 3.05}, "neighbours": {"Sc": "8 Ti (4 at 3.05, 2 at 3.10 and 2 at 3.27 Å) and 4 Sc (2 at 3.05 and 2 at 3.08 Å) [anticuboctahedron]", "Ti1": "6 Ti (2 at 2.84, 2 at 2.96 and 2 at 3.05 Å) and 6 Sc (4 at 3.05 and 2 at 3.27 Å) [anticuboctahedron]", "Ti2": "10 Ti (2 at 2.84, 6 at 2.96 and 2 at 3.05 Å) and 2 Sc at 3.10 Å [anticuboctahedron]"}, "lowest_mixture_of_other_formulas": [{"formula": "Ti", "share_of_atoms": 0.667}, {"formula": "Sc", "share_of_atoms": 0.333}], "energy_above_that_mixture_meV_per_atom": 60}, "structure": {"cell": {"a": 3.053, "b": 15.958, "c": 4.869}, "sites": [["Sc", "4c", 0, 0.0589, 0.25], ["Ti", "4c", 0, 0.3776, 0.25], ["Ti", "4c", 0, 0.7276, 0.25]], "relaxed_in": "r²SCAN", "before_relaxation": {"source": "a calculated one from the Open Quantum Materials Database", "space_group": "Cmcm", "cell": {"a": 3.028, "b": 15.53, "c": 4.803}, "sites": [["Sc", "4c", 0, 0.0585, 0.25], ["Ti", "4c", 0, 0.3773, 0.25], ["Ti", "4c", 0, 0.7258, 0.25]]}}, "notes_on_the_results": {"notes": ["In its magnetic order, a distortion strains the crystal by up to 0.3% and shifts atoms by up to 0.04 Å, which is averaged out in the structure that is given."]}, "run_times": {"relaxation_and_ground_state": ["The learned potential PET-MAD, first guess at the structure, which DFT may not use (6 atoms): 11 s on 4 vCPUs (Intel Xeon).", "r²SCAN single point, 17 runs (6 atoms): from 9 s (80 k-points, spin-polarised) to 39 s (360 k-points, spin-polarised, light settings) on 4 vCPUs (AMD EPYC), summing to 5.4 min.", "r²SCAN single point, 17 runs (spin-polarised): from 9 s (12 atoms, 200 k-points, light settings) to 29 s (12 atoms, 480 k-points) on 16 vCPUs, summing to 4.5 min.", "r²SCAN relaxation, 3 runs (spin-polarised): from 19 s (6 atoms, 336 k-points, 6 steps) to 44 s (12 atoms, 168 k-points, 9 steps) on 16 vCPUs (AMD EPYC), summing to 83 s.", "r²SCAN single point, 5 runs (12 atoms, spin-polarised, light settings): from 24 s (180 k-points) to 99 s (200 k-points) on 16 vCPUs (AMD EPYC), summing to 5.0 min.", "r²SCAN single point with band energies (12 atoms, 480 k-points, bands at 261 k-points, spin-polarised): 52 s on 16 vCPUs (AMD EPYC).", "Together these used 3.5 vCPU-hours."]}}